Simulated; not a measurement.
{"formula": "LaIr2Zn2B", "space_group": "P4/mmm", "property": "plasma frequency and Fermi velocity", "method": {"name": "r²SCAN", "program": "The DFT code and BoltzTraP2 26.3.1", "known_error": "In our tests on 28 metals, its plasma frequencies missed the measured ones by 13% in the median and were mostly too high, most of all in the magnets Fe and FeSn, at 1.7 and 2.6 times the measured."}, "notes": ["BoltzTraP2 interpolated the bands from 1230 irreducible k-points. The sums over the Fermi surface are at 300 K, without spin–orbit coupling. The plasma frequency is Drude's, unscreened. All electrons are taken to have one mean free path λ, which isn't calculated. Correlations that make electrons heavier are left out."], "values": {"plasma_frequency_eV": 2.8, "rms_fermi_velocity_1e5_m_per_s": 5.15, "resistivity_times_mean_free_path_1e-16_ohm_m2": 34.1, "lowest_plasma_frequency_eV": 2.66, "highest_plasma_frequency_eV": 3.05, "resistivity_times_mean_free_path_along_best_axis_1e-16_ohm_m2": 30.4, "resistivity_times_mean_free_path_along_worst_axis_1e-16_ohm_m2": 36.4}, "structure": {"cell": {"a": 4.146, "c": 5.736}, "sites": [["La", "1a", 0, 0, 0], ["Ir", "2e", 0, 0.5, 0.5], ["Zn", "2h", 0.5, 0.5, 0.2209], ["B", "1b", 0, 0, 0.5]], "relaxed_in": "r²SCAN", "starting_structure": "a calculated one from the Alexandria database"}, "ground_state": {"method": "r²SCAN", "program": "dft", "energy_above_hull_meV_per_atom": 23, "magnetic_order": "none"}, "notes_on_the_results": {"notes": ["The plasma frequency is 2.66 eV in the ab plane and 3.05 along c, with a root mean square of 2.80. On their own k-mesh, these sums have 0.19 states per eV and atom at the Fermi level.", "The resistivity times λ is 36.4 × 10⁻¹⁶ Ω m² in the ab plane and 30.4 along c, with a harmonic mean of 34.1."]}, "run_times": {"this_property": ["r²SCAN single point with band energies, 5 runs (6 atoms, 490 k-points): from 10 s (bands at 84 k-points) to 18 s (bands at 320 k-points) on 4 vCPUs (AMD EPYC), summing to 71 s.", "r²SCAN single point with band energies, 2 runs (6 atoms, 490 k-points): 8 s (bands at 468 k-points) and 11 s (bands at 1,230 k-points) on 16 vCPUs (AMD EPYC).", "BoltzTraP2, band interpolation and Boltzmann transport, 4 runs (6 atoms, 2 bands): from 3 s (84 irreducible k-points) to 11 s (1,230 irreducible k-points) on 4 vCPUs (AMD EPYC), summing to 22 s.", "Together these used 11 vCPU-minutes."]}}